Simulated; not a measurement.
{"formula": "Ca3Cu3(PO4)4", "space_group": "P2_1/c", "property": "effective masses", "method": {"name": "r²SCAN without spin–orbit coupling or phonons, as the bare bands' conductivity masses, averaged over each edge's carriers at 300 K", "program": "The DFT code and BoltzTraP2 26.3.1", "known_error": "We have no test on magnets or on bands as narrow as its electrons' and holes', whose masses depend strongly on the functional, and whose real carriers often hop as small polarons."}, "notes": ["A carrier's mass is the harmonic mean over directions.", "The distance to the next band is the least at one k-point, among the states within 0.1 eV of the edge.", "A density-of-states mass is that of one band with both spins which would hold as many carriers.", "The moments are held in their order, which a real crystal may have lost at 300 K. Another order, even of nearly the same energy, can halve or double a heavy mass.", "Values are capped at 50 mₑ. A heavier mass is only rough, and the interpolation's noise can make it far too light.", "Coordinates of k are in the reciprocal axes of the conventional cell.", "The remaining notes are on the crystal's structure and ground state.", "r²SCAN can choose the wrong magnetic order, or give one to a crystal that really has none."], "caution": "Some of these results are doubtful; see the notes after them.", "values": {"electron_mass_mₑ": 31, "electron_masses_by_direction_mₑ": {"along b": 13, "at 4° from the normal to the ab plane": "over 50", "at 4° from a": "over 50"}, "electron_density_of_states_mass_mₑ": 12, "effective_density_of_conduction_states_at_300_K_per_cm3": 1.1e+21, "conduction_bottom_at": "zone-boundary point k = (0.5, 0, 0)", "distance_to_the_next_conduction_band_of_its_spin_eV": 0.0, "distance_to_the_conduction_bottom_of_the_other_spin_eV": 0.03, "hole_mass_mₑ": 4.6, "hole_masses_by_direction_mₑ": {"along b": 1.6, "along a": 30, "normal to the ab plane": "over 50"}, "hole_density_of_states_mass_mₑ": 5.8, "effective_density_of_valence_states_at_300_K_per_cm3": 3.5e+20, "valence_top_at": "zone-boundary point k = (0, 0.5, 0.5)", "distance_to_the_next_valence_band_of_its_spin_eV": 0.0, "distance_to_the_valence_top_of_the_other_spin_eV": 0.36}, "structure": {"cell": {"a": 8.914, "b": 4.893, "c": 16.543, "beta": 118.17}, "sites": [["Ca", "2a", 0, 0, 0], ["Ca", "4e", 0.3039, 0.0366, 0.2653], ["Cu", "2d", 0.5, 0, 0.5], ["Cu", "4e", 0.2049, 0.5288, 0.3803], ["P", "4e", 0.0359, 0.5167, 0.16], ["P", "4e", 0.4375, 0.51, 0.5938], ["O", "4e", 0.0327, 0.6717, 0.6433], ["O", "4e", 0.0925, 0.1435, 0.601], ["O", "4e", 0.1399, 0.5728, 0.8518], ["O", "4e", 0.1767, 0.0364, 0.7608], ["O", "4e", 0.2641, 0.5569, 0.5089], ["O", "4e", 0.4276, 0.1911, 0.9183], ["O", "4e", 0.4364, 0.599, 0.6808], ["O", "4e", 0.5025, 0.7098, 0.8998]], "relaxed_in": "r²SCAN", "starting_structure": "a measured one from the Crystallography Open Database"}, "ground_state": {"method": "r²SCAN", "program": "dft", "energy_above_hull_meV_per_atom": 0, "magnetic_order": "ferrimagnetic", "kind_of_order_is_decided_in_this_method": false}, "notes_on_the_results": {"notes": ["Electrons, whose edge lies at the zone-boundary point k = (0.5, 0, 0): 12.8 mₑ along b, 68 at 4° from the normal to the ab plane and 270 at 4° from a, with a harmonic mean of 31.2. Their density-of-states mass, that of one band with both spins which would hold as many carriers as all their valleys do, is 12.4 mₑ. At the edge's own wavevector, the next band of its spin lies 0.02 eV higher. Among the states within 0.1 eV of the edge, that vertical distance falls to zero. The other spin's edge lies about 0.03 eV higher.", "Holes, whose edge lies at the zone-boundary point k = (0, 0.5, 0.5): 1.62 mₑ along b, 29.9 along a and 3700 normal to the ab plane, with a harmonic mean of 4.62. Their density-of-states mass, that of one band with both spins which would hold as many carriers as all their valleys do, is 5.83 mₑ. Two bands of one spin meet at the edge. The other spin's edge lies about 0.36 eV lower.", "HSE06 puts the valence top at zone-boundary point k = (0, 0.5, 0), so the holes' masses may differ from these.", "The gap of these bands, 1.39 eV, is well under HSE06's, 3.88, but HSE06 can overstate the gaps of such compounds, so either may be the nearer.", "The remaining notes are on the crystal's structure and ground state.", "The magnetic order is undecided, since the lowest states are too close to rank with confidence.", "Without a U, the gap in r²SCAN of a compound with moments on an open d shell can be several times too narrow."]}, "run_times": {"this_property": ["r²SCAN single point with band energies, 7 runs (52 atoms, 80 k-points, spin-polarised): from 57 s (bands at 1 k-point) to 5.0 min (bands at 160 k-points) on 16 vCPUs (AMD EPYC), summing to 22 min.", "BoltzTraP2, band interpolation and Boltzmann transport (52 atoms, 16 bands, 111 irreducible k-points): 5 s on 4 vCPUs (AMD EPYC).", "Together these used 6.0 vCPU-hours."]}}